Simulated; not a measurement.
{"title": "Co-reactant's ligand exchange, on hydroxylated monoclinic ZrO₂(001), with 7.5 bridging OH per nm²: first Ti(NMe₂)₄ binds at O–H and loses NMe₂ as HNMe₂; and in this step H₂O replaces the grafted group's NMe₂ with OH, releasing HNMe₂", "sort": "co-reactant's ligand exchange", "process": "Steps of this sort occur in a co-reactant's half-cycle of atomic layer deposition. These molecules and this surface are one of many combinations that were calculated for comparison, and need not be a working process.", "equation": "O–Ti(NMe₂)₃* + H₂O → O–Ti(NMe₂)₂(OH)* + HNMe₂", "notation": "A star marks what is bound to the surface. The atoms before a grafted atom count the surface's hydrogens that its ligands have taken, and it may be bonded to more. NMe₂ is dimethylamido.", "surface": "hydroxylated monoclinic ZrO₂(001), with 7.5 bridging OH per nm², carrying the product of O–H* + Ti(NMe₂)₄ → O–Ti(NMe₂)₃* + HNMe₂. Its Ti atom is bonded to two O and one OH of the face's own", "molecules": ["Ti(NMe₂)₄, tetrakis(dimethylamido)titanium (TDMAT)", "H₂O, water", "HNMe₂, dimethylamine"], "series": [{"series": "on several surfaces: first Ti(NMe₂)₄ binds at X–H and loses NMe₂ as HNMe₂; and in this step H₂O replaces the grafted group's NMe₂ with OH, releasing HNMe₂", "what_changes": "the surface", "here": "hydroxylated monoclinic ZrO₂(001), with 7.5 bridging OH per nm²"}, {"series": "on hydroxylated monoclinic ZrO₂(001), with 7.5 bridging OH per nm²: first M(NMe₂)₄ binds at O–H and loses NMe₂ as HNMe₂; and in this step H₂O replaces the grafted group's NMe₂ with OH, releasing HNMe₂", "what_changes": "the central atom M", "here": "Ti"}, {"series": "on hydroxylated monoclinic ZrO₂(001), with 7.5 bridging OH per nm²: first TiL₄ binds at O–H and loses L as HL; and in this step H₂O replaces the grafted group's L with OH, releasing HL", "what_changes": "the ligand L", "here": "NMe₂"}], "method": {"slab": "The slab was cut from the bulk crystal, with 4 trilayers, of which the lowest is held. Water was split on it, at places that were sought with the learned potential PET-MAD and ranked in r²SCAN+rVV10. Its back has the same ending, which is held too. The cell has r²SCAN+rVV10's own lattice constants. For this record DFT relaxed all but the 36 held atoms of the slab's 147 (TiZr₃₂C₆H₃₃N₃O₇₂), in a periodic cell of 10.26 by 10.46 Å at 90° (1.07 nm²) that is 30 Å high. Any DFT that went into making the slab beforehand, as for its lattice constants, was done in our DFT code, another plane-wave PAW code.", "dft": "Plane-wave PAW DFT in VASP 6.6.1, with a cutoff of 500 eV, the Γ point alone, Gaussian smearing of 0.01 eV and a dipole correction. Each gas is one molecule in a box, at the same cutoff. The PAW datasets are VASP's C_GW_new, H_GW, N_GW_new, O_GW_new, Ti_sv_GW and Zr_sv_GW, whose projectors are applied in real space on slabs. Structures were converged on r²SCAN+rVV10's own forces, to 0.03 eV/Å unless a doubt says otherwise, by our optimiser, in which a learned potential only chooses the next point. Each energy is then a single point from a fresh start, with its total moment held at a whole number. Where a closed shell on a slab had orbitals that polarise easily, or a narrow gap, a start with opposed moments was tried too, and a triplet if that won, if the gap was narrow or, in r²SCAN+rVV10, if one atom had filled and empty levels close together. A molecule with a small gap was tried at other total moments. Other methods began from r²SCAN+rVV10's moments, and on a slab kept an open shell's total. The lowest state is given, and that search can miss a lower one. The values in HSE06-D3(BJ), rev-vdW-DF2 and RPBE are such single points on r²SCAN+rVV10's structures, and not those methods' own minima or saddles. RPBE has no dispersion term, so can put a state that dispersion binds, as it does a large adsorbed molecule, far too high. Short launches in RPBE start each run, seed its spins, and print the charges of r²SCAN+rVV10's orbitals, which they then hold still. Their energies and forces, of which VASP can warn, aren't used.", "search": "Paths were searched with the potential PET-MAD (PET-MAD-S 1.6, learned from r²SCAN without spin), with D3(BJ) added. From 10 choices of reacting atoms it relaxed 195 poses with the bonds half made, tried to climb from 36 of them to saddles, and drove the bonds from 20 other starts, and found 17 paths, repeats included. The choices were of these sorts: at the grafted Ti, with the molecule's hydrogen going straight to the NMe₂; at the grafted Ti, with the molecule's proton passed on by an OH bonded to two Zr; at the grafted Ti, with the molecule's proton passed on by an OH bonded to one Ti and two Zr. A second learned potential made 165 further searches for saddles and relaxed 200 poses of the adsorbed gas. The path that is given began as the second potential's proposal. 6 of the lowest paths were then tried in DFT. The record gives one that runs downhill from the gas if there is one, and otherwise the lowest, preferring those without side reactions. Each saddle has a negative curvature in DFT, and was followed down on both sides. A lower path, or another reaction altogether, may exist. Any barrier between the gas and the path's start wasn't searched for in DFT.", "zero_point_terms": "They are harmonic, from the vibrations of 19 atoms at and around the reacting bonds, with all the others held. Each is for r²SCAN+rVV10's own states, and needn't suit a method whose value is between others. DFT's are from central differences of 0.03 Å, which soften the turning of an X–H, so that a free H₂'s or HF's reads up to about 200i cm⁻¹. "}, "known_errors": ["This sort of step missed our check against measurements. Against 4 measured apparent activation energies, of silanes with silica's OH and of water with Al–CH₃, with zero-point terms added, r²SCAN+rVV10 was off by 0.27 eV on average (31% of their mean size), and too low in 2. On the same structures the error was 0.26 eV (30%) in HSE06-D3(BJ), 0.28 eV (33%) in rev-vdW-DF2, 0.48 eV (56%) in RPBE. Of 5 differences over 0.3 eV between those cases, r²SCAN+rVV10 had the right sign in 3, and was off by 0.45 eV (55%) on average. One reference was measured in supercritical CO₂, and one is our slope through two measured rates. No barrier of a metal precursor, or on a nitride, was checked. As a rough test of energies, one molecule's ligand exchanges in r²SCAN+rVV10 released this share of a whole cycle's measured heat, which includes the film's condensation: 72% for Al₂O₃. These checks, and any counts of repeated searches, are from calculations in our DFT code, another code. On our DFT code's structures for 81 cases, VASP's barriers and energies differed from that code's by a mean 0.016 eV in r²SCAN+rVV10 (1.4% of their mean size), by 0.009 eV or less in HSE06-D3(BJ) and RPBE (under 1%), and by 0.031 eV in rev-vdW-DF2 (3%). In the 38 quickest of 64 cases that were repeated whole, r²SCAN+rVV10's values differed by a median 0.013 eV (1%). But three of those searches ended with another path or site, and had values up to fourfold, or 1.5 eV, apart.", "In 97 random steps of this kind, searched with one potential, a second search with twice the tries found a path more than 0.1 eV lower, or one with no barrier, in 16, where barriers averaged 0.9 eV. Three slower ones hadn't ended, and neither search can find a mechanism that wasn't among its routes.", "In our DFT code, a finer k-mesh moved barriers and reaction energies by under 0.01 eV on average (under 1%), and by 0.17 eV at most.", "Energies are electronic ones, extrapolated to no smearing, with no zero-point, thermal or entropy terms and no spin–orbit coupling. They hold for this slab and coverage, and the slab's size wasn't varied for this case."], "doubts": ["Some of these results are doubtful; see the notes after them."], "reacting_bonds": {"site_and_mechanism": "at the grafted Ti, with the molecule's hydrogen going straight to the NMe₂", "bonds_to_form": ["H149–N122", "Ti120–O148"], "bonds_to_break": ["O148–H149"], "bonds_free_to_break_or_stay": ["Ti120–N122"]}, "outcome": "One saddle was found on the path.", "values": [{"quantity": "barrier", "definition": "The energy of the saddle less that of the adsorbed complex. The path itself starts 0.72 eV above the latter, and no barrier between those two was calculated.", "eV": {"r²SCAN+rVV10": 1.74, "HSE06-D3(BJ)": 1.85, "rev-vdW-DF2": 1.65, "RPBE": 1.6}, "agreement": "The slab's 3 methods with dispersion span 0.20 eV, or 11% of r²SCAN+rVV10's value.", "zero_point_term_to_add_eV": {"r²SCAN+rVV10": -0.11}}, {"quantity": "saddle's energy from the gas", "definition": "The energy of the saddle less that of the reactants apart. It's negative where the saddle lies below the gas's level.", "eV": {"r²SCAN+rVV10": 0.83, "HSE06-D3(BJ)": 1.06, "rev-vdW-DF2": 0.86, "RPBE": 1.4}, "agreement": "The slab's 3 methods with dispersion agree on the sign, and span 0.23 eV, or 28% of r²SCAN+rVV10's value. RPBE, without dispersion, has the same sign as r²SCAN+rVV10.", "zero_point_term_to_add_eV": {"r²SCAN+rVV10": 0.0}}, {"quantity": "reverse barrier", "definition": "The energy of the saddle less that of the path's end.", "eV": {"r²SCAN+rVV10": 2.45, "HSE06-D3(BJ)": 2.61, "rev-vdW-DF2": 2.39, "RPBE": 2.51}, "agreement": "The slab's 3 methods with dispersion span 0.22 eV, or 9% of r²SCAN+rVV10's value.", "zero_point_term_to_add_eV": {"r²SCAN+rVV10": -0.13}}, {"quantity": "adsorption energy", "definition": "The energy of the adsorbed complex less that of the reactants apart. It's negative where the gas binds, before it reacts. Only places near the reacting sites were searched.", "eV": {"r²SCAN+rVV10": -0.91, "HSE06-D3(BJ)": -0.79, "rev-vdW-DF2": -0.79, "RPBE": -0.2}, "agreement": "The slab's 3 methods with dispersion agree on the sign, and span 0.12 eV, or 13% of r²SCAN+rVV10's value. RPBE, without dispersion, has the same sign as r²SCAN+rVV10.", "zero_point_term_to_add_eV": {"r²SCAN+rVV10": 0.11}}, {"quantity": "reaction energy", "definition": "The energy of the products apart less that of the reactants apart. It's negative where the step releases energy. The surface after was relaxed from this path's end, and may not be in its lowest form.", "eV": {"r²SCAN+rVV10": -0.58, "HSE06-D3(BJ)": -0.51, "rev-vdW-DF2": -0.57, "RPBE": -1.17}, "agreement": "The slab's 3 methods with dispersion agree on the sign, and span 0.07 eV, or 12% of r²SCAN+rVV10's value. RPBE, without dispersion, has the same sign as r²SCAN+rVV10.", "zero_point_term_to_add_eV": {"r²SCAN+rVV10": 0.07}}, {"quantity": "reaction energy to the lowest product found", "definition": "The same equation's energy, to the lowest product of a separate search over sites and conformers, which a learned potential proposed and DFT relaxed. No path to that product was calculated. This case's series take this value. Its route or site, before it relaxed: at the grafted Ti, with the molecule's hydrogen going straight to the NMe₂. In it Zr99 is bonded to O107, O89, O103, O88, O115, O148 and O83; Ti120 is bonded to N131, N122, O148, O103, O113 and O105; O148 is bonded to H150, Ti120 and Zr99.", "eV": {"r²SCAN+rVV10": -0.86, "HSE06-D3(BJ)": -0.78, "rev-vdW-DF2": -0.85, "RPBE": -1.76}, "agreement": "The slab's 3 methods with dispersion agree on the sign, and span 0.08 eV, or 9% of r²SCAN+rVV10's value. RPBE, without dispersion, has the same sign as r²SCAN+rVV10."}, {"quantity": "reaction energy before anything leaves", "definition": "The energy of the path's end less that of the reactants apart.", "eV": {"r²SCAN+rVV10": -1.61, "HSE06-D3(BJ)": -1.55, "rev-vdW-DF2": -1.52, "RPBE": -1.11}, "agreement": "The slab's 3 methods with dispersion agree on the sign, and span 0.09 eV, or 6% of r²SCAN+rVV10's value. RPBE, without dispersion, has the same sign as r²SCAN+rVV10.", "zero_point_term_to_add_eV": {"r²SCAN+rVV10": 0.13}}, {"quantity": "desorption energy of what leaves", "definition": "The energy of the products apart less that of the path's end. It includes the surface's relaxation afterwards, and no barrier to it was searched for.", "eV": {"r²SCAN+rVV10": 1.04, "HSE06-D3(BJ)": 1.03, "rev-vdW-DF2": 0.96, "RPBE": -0.07}, "agreement": "The slab's 3 methods with dispersion agree on the sign, and span 0.08 eV, or 8% of r²SCAN+rVV10's value. RPBE, without dispersion, has the opposite sign to r²SCAN+rVV10.", "zero_point_term_to_add_eV": {"r²SCAN+rVV10": -0.06}}], "rate_constants": {"about": "log₁₀ of rates in s⁻¹ over one saddle at one site, by harmonic transition-state theory. Each takes its method's energies, and r²SCAN+rVV10's quantum vibrations of the atoms that the zero-point terms cover, with those under 50 cm⁻¹ raised to that. The spread is that of the methods with dispersion. It isn't the whole error, since tunnelling, other paths, anharmonic motion and the other atoms' entropy are left out. None is given where a barrier is too low for the theory, or from a molecule that the method binds by under 3kT. They haven't been checked against measurements, and aren't rates of growth or etching.", "tables": [{"of": "From the gas over the saddle. It's for a free site and an ideal gas at 1 Torr, and holds while adsorbed molecules mostly desorb again. None is given where they would mostly fill the site.", "rates": [{"celsius": 100, "log10_per_second": {"r²SCAN+rVV10": null, "HSE06-D3(BJ)": -11.9, "rev-vdW-DF2": -9.3, "RPBE": -16.5}}, {"celsius": 200, "log10_per_second": {"r²SCAN+rVV10": -6.5, "HSE06-D3(BJ)": -9.0, "rev-vdW-DF2": -6.9, "RPBE": -12.6}, "spread_in_decades": 2.5}, {"celsius": 300, "log10_per_second": {"r²SCAN+rVV10": -5.0, "HSE06-D3(BJ)": -7.0, "rev-vdW-DF2": -5.3, "RPBE": -10.0}, "spread_in_decades": 2.0}, {"celsius": 400, "log10_per_second": {"r²SCAN+rVV10": -3.9, "HSE06-D3(BJ)": -5.6, "rev-vdW-DF2": -4.1, "RPBE": -8.1}, "spread_in_decades": 1.7}]}, {"of": "From the adsorbed complex over the saddle. The molecule can desorb instead, so this doesn't rank gases by how readily they react.", "rates": [{"celsius": 100, "log10_per_second": {"r²SCAN+rVV10": -9.3, "HSE06-D3(BJ)": -10.7, "rev-vdW-DF2": -8.0, "RPBE": null}, "spread_in_decades": 2.7}, {"celsius": 200, "log10_per_second": {"r²SCAN+rVV10": -4.6, "HSE06-D3(BJ)": -5.7, "rev-vdW-DF2": -3.6, "RPBE": null}, "spread_in_decades": 2.1}, {"celsius": 300, "log10_per_second": {"r²SCAN+rVV10": -1.5, "HSE06-D3(BJ)": -2.5, "rev-vdW-DF2": -0.7, "RPBE": null}, "spread_in_decades": 1.8}, {"celsius": 400, "log10_per_second": {"r²SCAN+rVV10": 0.7, "HSE06-D3(BJ)": -0.2, "rev-vdW-DF2": 1.4, "RPBE": null}, "spread_in_decades": 1.6}]}, {"of": "Backwards from the path's end over the saddle. The molecule can desorb instead, so this doesn't rank gases by how readily they react.", "rates": [{"celsius": 100, "log10_per_second": {"r²SCAN+rVV10": -19.1, "HSE06-D3(BJ)": -21.3, "rev-vdW-DF2": -18.3, "RPBE": null}, "spread_in_decades": 3.0}, {"celsius": 200, "log10_per_second": {"r²SCAN+rVV10": -12.4, "HSE06-D3(BJ)": -14.1, "rev-vdW-DF2": -11.7, "RPBE": null}, "spread_in_decades": 2.4}, {"celsius": 300, "log10_per_second": {"r²SCAN+rVV10": -8.0, "HSE06-D3(BJ)": -9.4, "rev-vdW-DF2": -7.5, "RPBE": null}, "spread_in_decades": 1.9}, {"celsius": 400, "log10_per_second": {"r²SCAN+rVV10": -4.9, "HSE06-D3(BJ)": -6.1, "rev-vdW-DF2": -4.4, "RPBE": null}, "spread_in_decades": 1.7}]}]}, "notes": ["HSE06-D3(BJ)'s exact exchange is on VASP's coarser grid (PRECFOCK = Fast). "], "states": {"about": "All of these are r²SCAN+rVV10's, unless a key names another method. An atom's number is its place in the cell, and a bonded neighbour is any atom within about 1.3 times the sum of the covalent radii, which at a saddle can be a mere contact. Energies count from the surface before the step, with any arriving gas far away. An imaginary wavenumber is from DFT's curvature along a direction that the optimiser's model gave, so its size is roughly a lower limit. Stiff vibrations are the harmonic ones above 1300 cm⁻¹, of the atoms around the reacting bonds alone. A slab's gap and edges are those of the whole thin slab at its k-points, surface states and underside included, so they aren't the material's own. Where a molecule has no bound empty level, its LUMO is a state of its box. The dipole is the whole cell's, and is positive where its positive end is on top. Bader's charges are from VASP's smooth valence density, in basins that critic2 found, and in tests lay up to 0.23 e from those of our DFT code (about 6% of Si's, and 10% of H's). ", "in_order": [{"state": "the surface before the step", "is": "a minimum", "lengths_Å": {"Ti120–N122": 1.94}, "bonded_neighbours_Å": {"Ti120": "N122 1.94, N131 1.96, N140 2.08, O103 2.01, O113 2.13, O105 2.19", "N122": "C121 1.45, C123 1.45, Ti120 1.94"}, "bader_charges_e": {"Ti120": 2.19, "N122": -1.21}, "gap_eV": {"r²SCAN+rVV10": 2.52, "HSE06-D3(BJ)": 3.64}, "band_edges_from_the_vacuum_eV": {"r²SCAN+rVV10": {"highest_filled": -4.86, "lowest_empty": -2.34}, "HSE06-D3(BJ)": {"highest_filled": -5.44, "lowest_empty": -1.8}}, "dipole_e_Å": 0.34}, {"state": "the arriving gas", "is": "a molecule of H₂O", "lengths_Å": {"O148–H149": 0.96}, "stiff_vibrations_per_cm": [1629, 3778, 3882], "bonded_neighbours_Å": {"O148": "H149 0.96, H150 0.96", "H149": "O148 0.96"}, "bader_charges_e": {"O148": -1.25, "H149": 0.62}, "homo_lumo_gap_eV": {"r²SCAN+rVV10": 7.19, "HSE06-D3(BJ)": 7.95}}, {"state": "the adsorbed complex", "is": "a minimum off the path, the lowest that was found with the gas whole, which may lie at another site", "energy_eV": -0.91, "lengths_Å": {"O148–H149": 0.99, "O148–Zr98": 2.48, "H149–O106": 1.81}, "bonded_neighbours_Å": {"Zr98": "O108 1.98, O91 2.07, O85 2.13, O101 2.19, O112 2.22, O82 2.24, O148 2.48", "O106": "Zr100 2.00, Zr96 2.07", "O148": "H150 0.96, H149 0.99, Zr98 2.48", "H149": "O148 0.99"}, "bader_charges_e": {"Zr98": 2.66, "O106": -1.27, "O148": -1.33, "H149": 0.68, "sum over the atoms from the gas": 0.0}, "gap_eV": {"r²SCAN+rVV10": 2.51, "HSE06-D3(BJ)": 3.65}, "dipole_e_Å": 0.47, "other_bonds_since_the_reactants": "Zr98–O148 formed"}, {"state": "the path's start", "is": "a minimum", "energy_eV": -0.19, "lengths_Å": {"H149–N122": 2.1, "Ti120–O148": 4.35, "O148–H149": 0.97, "Ti120–N122": 1.97}}, {"state": "the saddle", "is": "a saddle", "energy_eV": 0.83, "lengths_Å": {"H149–N122": 1.34, "Ti120–O148": 2.36, "O148–H149": 1.14, "Ti120–N122": 2.13}, "angles_deg": {"O148–H149–N122": 153, "Ti120–N122–H149": 75, "H149–O148–Ti120": 68, "N122–Ti120–O148": 65}, "imaginary_wavenumber_per_cm": 535, "bonded_neighbours_Å": {"Ti120": "N131 1.98, N122 2.13, N140 2.14, O103 2.14, O113 2.16, O105 2.20, O148 2.36", "N122": "H149 1.34, C123 1.45, C121 1.46, Ti120 2.13", "O148": "H150 0.96, H149 1.14, Ti120 2.36", "H149": "O148 1.14, N122 1.34"}, "bader_charges_e": {"Ti120": 2.2, "N122": -1.24, "O148": -1.27, "H149": 0.58}, "gap_eV": {"r²SCAN+rVV10": 2.41, "HSE06-D3(BJ)": 3.54}, "dipole_e_Å": 0.23}, {"state": "the path's end", "is": "a minimum", "energy_eV": -1.61, "lengths_Å": {"H149–N122": 1.02, "Ti120–O148": 1.86, "O148–H149": 2.6, "Ti120–N122": 3.7}, "bonded_neighbours_Å": {"Ti120": "O148 1.86, O105 2.06, O103 2.07, O113 2.11, N131 1.95, N140 2.09", "N122": "H149 1.02, C123 1.46, C121 1.47", "O148": "H150 0.97, Ti120 1.86", "H149": "N122 1.02"}, "bader_charges_e": {"Ti120": 2.24, "N122": -1.18, "O148": -1.23, "H149": 0.45}, "gap_eV": {"r²SCAN+rVV10": 2.93, "HSE06-D3(BJ)": 3.93}, "dipole_e_Å": 0.37}, {"state": "the surface after the step", "is": "a minimum", "lengths_Å": {"Ti120–O148": 1.84}, "stiff_vibrations_per_cm": [3677, 3791], "bonded_neighbours_Å": {"Ti120": "O148 1.84, O103 2.08, O105 2.09, O113 2.14, N131 1.93, N140 2.06", "O148": "H150 0.97, Ti120 1.84"}, "bader_charges_e": {"Ti120": 2.23, "O148": -1.24}, "gap_eV": {"r²SCAN+rVV10": 2.86, "HSE06-D3(BJ)": 3.79}, "band_edges_from_the_vacuum_eV": {"r²SCAN+rVV10": {"highest_filled": -5.32, "lowest_empty": -2.47}, "HSE06-D3(BJ)": {"highest_filled": -5.91, "lowest_empty": -2.12}}, "dipole_e_Å": 0.16}, {"state": "the leaving gas", "is": "a molecule of C₂H₇N", "lengths_Å": {"H149–N122": 1.01}, "bonded_neighbours_Å": {"N122": "H149 1.01, C121 1.45, C123 1.45", "H149": "N122 1.01"}, "bader_charges_e": {"N122": -1.14, "H149": 0.39}, "homo_lumo_gap_eV": {"r²SCAN+rVV10": 5.13, "HSE06-D3(BJ)": 5.61}}]}, "structures": {"about": "Positions in Å of the reacting groups and the atoms that hold them, with the vacuum along +z. The slab is periodic in its plane, so two bonded atoms may be printed a cell apart. The minima and saddles are r²SCAN+rVV10's.", "the path's start": "O103 0.57 4.28 16.45; O105 2.35 6.40 16.80; O113 3.04 3.95 17.14; Ti120 1.45 4.98 18.15; C121 2.31 2.76 19.97; N122 1.22 3.33 19.19; C123 0.29 2.26 18.85; H124 2.84 1.99 19.38; H125 3.03 3.53 20.26; H126 1.94 2.26 20.88; H127 0.83 1.34 18.59; H128 -0.30 2.54 17.97; H129 -0.39 2.02 19.68; N131 2.60 5.82 19.47; N140 -0.38 5.92 18.39; O148 -0.07 3.44 21.92; H149 0.21 3.64 21.01; H150 -1.00 3.71 21.95", "the saddle": "O103 0.55 4.23 16.63; O105 2.30 6.40 16.82; O113 2.99 3.95 17.18; Ti120 1.53 5.02 18.36; C121 2.71 2.46 19.74; N122 1.48 3.12 19.32; C123 0.41 2.17 19.08; H124 3.10 1.79 18.96; H125 3.45 3.21 20.00; H126 2.52 1.84 20.63; H127 0.58 1.55 18.19; H128 -0.55 2.68 18.98; H129 0.31 1.48 19.93; N131 3.10 5.75 19.31; N140 -0.36 6.00 18.36; O148 0.95 5.06 20.64; H149 1.14 4.00 20.26; H150 0.02 5.11 20.86", "the path's end": "O103 0.60 4.37 16.26; O105 2.38 6.41 16.88; O113 3.05 3.91 17.07; Ti120 1.50 4.95 18.03; C121 5.38 3.79 19.46; N122 4.35 2.83 19.04; C123 4.84 1.45 19.05; H124 6.23 3.74 18.78; H125 4.96 4.80 19.41; H126 5.73 3.60 20.48; H127 5.67 1.36 18.34; H128 4.03 0.77 18.77; H129 5.22 1.15 20.04; N131 2.33 5.64 19.66; N140 -0.37 5.84 18.29; O148 1.15 3.28 18.77; H149 3.55 2.91 19.67; H150 1.51 2.44 18.42"}, "notes_on_the_results": {"doubts": ["The path's start lies 0.72 eV above the adsorbed complex. No path up to it was converged, so a higher saddle may lie there. Or a much easier way may start from that complex.", "Another proposed path, which might be lower, came to nothing in DFT. It reacted in another way first.", "In the adsorbed complex, from which the barrier counts, the gas is bonded to Zr98 and not to the reacting site. It binds there by 0.91 eV in r²SCAN+rVV10, so much of that value may be its release, and not the reaction's own barrier."]}, "run_times": ["search for the lowest product with the learned potential PET-MAD and D3(BJ), 2 runs (150 to 157 atoms): 656 to 750 s each on 16 vCPUs (AMD EPYC).", "first guesses at the step's saddles with the learned potential PET-MAD and D3(BJ), 2 runs (150 to 157 atoms): 611 to 883 s each on 16 vCPUs (AMD EPYC, Intel Xeon).", "relaxations with a learned potential, and not DFT, 3 runs (140 to 150 atoms): 29 to 87 s each on one shared H100.", "checks of the proposed structures with the learned potential PET-MAD and D3(BJ), 3 runs (150 to 157 atoms): 76 to 650 s each on 8 vCPUs (AMD EPYC, Intel Xeon).", "r²SCAN+rVV10 relaxation in VASP, with the learned potential PET-MAD choosing the steps, 16 runs (120 to 150 atoms): 412 to 2,398 s each on 32 vCPUs (AMD EPYC, Intel Xeon).", "r²SCAN+rVV10 single point in VASP, after a rough start in RPBE, 19 runs (120 to 150 atoms): 356 to 1,494 s each on 32 vCPUs (AMD EPYC, Intel Xeon).", "r²SCAN+rVV10 relaxation of a molecule in VASP, with the learned potential PET-MAD choosing the steps, 5 runs (3 to 37 atoms): 92 to 5,798 s each on 8 vCPUs (AMD EPYC, Intel Xeon).", "r²SCAN+rVV10 single point of a molecule in VASP, after a rough start in RPBE, 4 runs (3 to 37 atoms): 86 to 748 s each on 8 vCPUs (AMD EPYC, Intel Xeon).", "search for the step's paths with the learned potential PET-MAD and D3(BJ) (150 atoms): 7,241 s on 16 vCPUs (Intel Xeon).", "searches for saddles and their ends with a learned potential, and not DFT, 3 runs (150 atoms): 41 to 878 s each on one shared H100.", "turning groups about their bonds, with no energies: 3 s on 4 vCPUs (Intel Xeon).", "r²SCAN+rVV10 search for saddles and their ends in VASP, with the learned potential PET-MAD choosing the steps (150 atoms): 14,571 s on 32 vCPUs (AMD EPYC).", "rev-vdW-DF2 single point in VASP, after a rough start in RPBE, 6 runs (140 to 150 atoms): 648 to 1,249 s each on 16 vCPUs (AMD EPYC, Intel Xeon).", "RPBE single point in VASP, after a rough start in RPBE, 6 runs (140 to 150 atoms): 550 to 984 s each on 16 vCPUs (AMD EPYC, Intel Xeon).", "HSE06-D3(BJ) single point in VASP, after a rough start in RPBE, 6 runs (140 to 150 atoms): 3,089 to 6,192 s each on 32 vCPUs (AMD EPYC, Intel Xeon).", "rev-vdW-DF2 single point of a molecule in VASP, after a rough start in RPBE, 2 runs (3 to 10 atoms): 31 to 48 s each on 8 vCPUs (AMD EPYC, Intel Xeon).", "RPBE single point of a molecule in VASP, after a rough start in RPBE, 2 runs (3 to 10 atoms): 17 to 24 s each on 8 vCPUs (AMD EPYC).", "HSE06-D3(BJ) single point of a molecule in VASP, after a rough start in RPBE, 2 runs (3 to 10 atoms): 25 to 38 s each on 8 vCPUs (AMD EPYC, Intel Xeon).", "r²SCAN+rVV10 force constants by finite differences in VASP, 5 runs (140 to 150 atoms): 6,144 to 25,871 s each on 32 vCPUs (AMD EPYC, Intel Xeon).", "r²SCAN+rVV10 force constants by finite differences in VASP, 2 runs (3 to 10 atoms): 363 to 1,688 s each on 8 vCPUs (AMD EPYC)."]}